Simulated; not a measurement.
{"formula": "K2Na4Be2O5", "space_group": "P4_2/mnm", "property": "dielectric response", "method": {"name": "r²SCAN perturbation theory, at 0 K", "program": "dft", "known_error": "In our tests against measurements, in r²SCAN, electronic permittivities of main-group and closed-shell compounds were typically 4% too high (65 crystals), and static ones under 20 were 4% off (85, mostly measured at room temperature)."}, "notes": ["The indices and the reflectance, at normal incidence, hold well below the gap and above the vibrations, and the polarisability is by Clausius and Mossotti's relation. A single permittivity is a mean over directions, and the single index and the reflectance follow from the mean electronic permittivity. The principal indices are listed lowest first, and the birefringence is their spread.", "Tensors have x along a and y in the plane of a and b, and a Born tensor is that of the atom at its site's listed position, with a row for each direction of the field. An element's sites are numbered in the structure's order.", "The listed frequencies are harmonic, at Γ and transverse, with each degenerate set given once. Stability away from Γ wasn't calculated.", "The remaining notes are on the crystal's structure and ground state.", "The gap in r²SCAN is typically 20 to 30% too narrow, by our tests."], "structure": {"cell": {"a": 5.923, "c": 9.948}, "sites": [["K", "4f", 0.32, 0.32, 0], ["Na", "4d", 0, 0.5, 0.25], ["Na", "4e", 0, 0, 0.2256], ["Be", "4g", 0.1873, 0.8127, 0], ["O", "2a", 0, 0, 0], ["O", "8j", 0.2257, 0.2257, 0.3619]], "relaxed_in": "r²SCAN", "starting_structure": "a calculated one from the Materials Project"}, "values": {"static_permittivity": 6.73, "electronic_permittivity": 2.63, "ionic_permittivity": 4.1, "refractive_index": 1.62, "principal_refractive_indices": [1.62, 1.62, 1.623], "birefringence": 0.003, "reflectance_below_the_gap": 0.056, "electronic_polarisability_Å3_per_formula_unit": 14.7, "static_permittivity_tensor": [[6.43, 0, 0], [0, 6.43, 0], [0, 0, 7.34]], "electronic_permittivity_tensor": [[2.62, 0, 0], [0, 2.62, 0], [0, 0, 2.63]], "born_charges_e": [{"site": "K", "mean": 1.11, "tensor": [[1.16, 0.07, 0], [0.07, 1.16, 0], [0, 0, 1.0]]}, {"site": "Na1", "mean": 0.99, "tensor": [[1.0, -0.02, 0], [0.02, 1.0, 0], [0, 0, 0.97]]}, {"site": "Na2", "mean": 0.94, "tensor": [[0.91, -0.02, 0], [-0.02, 0.91, 0], [0, 0, 1.01]]}, {"site": "Be", "mean": 1.39, "tensor": [[1.18, -0.72, 0], [-0.72, 1.18, 0], [0, 0, 1.79]]}, {"site": "O1", "mean": -1.76, "tensor": [[-1.96, 0.74, 0], [0.74, -1.96, 0], [0, 0, -1.36]]}, {"site": "O2", "mean": -1.77, "tensor": [[-1.63, -0.15, -0.14], [-0.15, -1.63, -0.14], [-0.14, -0.14, -2.05]]}], "infrared_active_frequencies_cm-1": [100, 134, 142, 152, 173, 209, 232, 244, 256, 258, 288, 360, 447, 516, 624, 706, 926, 933], "permittivity_that_each_adds": [0.02, 0.9, 0.0, 0.12, 0.0, 0.1, 0.04, 1.92, 0.31, 0.05, 0.0, 0.19, 0.03, 0.01, 0.06, 0.04, 0.16, 0.14], "other_optical_frequencies_cm-1": [71, 106, 112, 115, 133, 147, 173, 178, 184, 198, 203, 211, 212, 229, 229, 233, 244, 253, 269, 272, 278, 290, 294, 319, 336, 372, 396, 506, 566, 579, 632, 632, 903, 916, 937, 1007], "highest_polar_longitudinal_frequency_cm-1": 1012}, "ground_state": {"method": "r²SCAN", "program": "dft", "energy_above_hull_meV_per_atom": 0, "magnetic_order": "none"}, "notes_on_the_results": {"notes": ["Of the 4.10 that the ions add to the mean permittivity, 1.92 comes from the vibration at 244 cm⁻¹ (kinetic energy 53% O and 35% Na) and 0.90 from that at 134 cm⁻¹ (63% K and 24% O). The polar vibrations' mean frequency, weighted by what each adds and taken over inverse squares, is 204 cm⁻¹.", "The lowest optical vibration's kinetic energy is 59% K, 23% Na and 18% O, and the highest one's 73% Be and 26% O.", "The structure's symmetry forbids piezoelectricity."]}, "run_times": {"this_property": ["r²SCAN DFPT Γ-point phonons, permittivity and Born charges with their ground state (26 atoms, 36 k-points, further k-points of its own for the field's response): 37 s on 16 vCPUs (AMD EPYC)."]}}